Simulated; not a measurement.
{"formula": "Rh4PdPt3", "space_group": "C2/m", "property": "electric field gradients and quadrupole couplings", "method": {"name": "r²SCAN", "program": "our DFT code", "known_error": "These runs use our DFT code's usual PAW data, as the ground state did."}, "notes": ["The gradients are for atoms at rest. Vzz is the tensor's principal value of largest size. A coupling is the size of eQVzz/h, for the isotope's tabulated quadrupole moment Q (Stone, IAEA, INDC(NDS)-0833, 2021). A site's number counts its element's sites in the structure's order.", "Spin–orbit coupling is left out, which can move the gradients at and beside Pt. In our tests it moved some heavy elements' by next to nothing, and Bi's in Bi₂Se₃ by over half.", "The gradients are those of the magnetic state, whose order, uneven filling of the orbitals or slight distortion can give a site a gradient or an asymmetry that the structure's symmetry forbids. Where it makes a site's atoms differ, the largest is given. An NQR line leaves out the hyperfine field of that order, which would split it."], "caution": "Some of these results are doubtful; see the notes after them.", "structure": {"cell": {"a": 8.621, "b": 3.875, "c": 7.747, "beta": 116.67}, "sites": [["Rh", "4i", 0.2496, 0, 0.3748], ["Rh", "4i", 0.25, 0, 0.8751], ["Pd", "2a", 0, 0, 0], ["Pt", "2c", 0, 0, 0.5], ["Pt", "4i", 0.4992, 0, 0.2499]], "relaxed_in": "r²SCAN", "starting_structure": "a calculated one from the Alexandria database"}, "values": {"sites": {"Rh1": {"Vzz_1e21_V_per_m2": -0.63, "asymmetry": 0.88}, "Rh2": {"Vzz_1e21_V_per_m2": -0.57, "asymmetry": 0.22}, "Pd": {"Vzz_1e21_V_per_m2": 1.04, "asymmetry": 0.02, "isotope": "105Pd", "quadrupole_coupling_size_MHz": 16.5, "highest_NQR_line_MHz": 4.96}, "Pt1": {"Vzz_1e21_V_per_m2": -0.49, "asymmetry": 0.43, "Vzz_axis": "towards a neighbouring Rh"}, "Pt2": {"Vzz_1e21_V_per_m2": 1.24, "asymmetry": 0.03, "Vzz_axis": "at 42° to its shortest bond (to Rh)"}}}, "ground_state": {"method": "r²SCAN", "program": "our DFT code", "energy_above_hull_meV_per_atom": 39, "magnetic_order": "antiferromagnetic", "kind_of_order_is_decided_in_this_method": false}, "notes_on_the_results": {"notes": ["At Pt1, a coarser mesh of k-points changes the gradient by 8%.", "At Pt2, a coarser mesh of k-points changes the gradient by 10%.", "By Löwdin's projections in our DFT code, Pt1's d orbitals hold 8.86 electrons, and dxy + dx²−y² − (dxz + dyz)/2 − dz² is 0.00, with z along the axis of Vzz; Pt2's d orbitals hold 8.85 electrons, and dxy + dx²−y² − (dxz + dyz)/2 − dz² is +0.03, with z along the axis of Vzz. These counts move charge from anions to cations, so they compare only between sites with like neighbours, and to about 0.03 electron. A positive imbalance makes Vzz more positive, but uneven p orbitals, which aren't counted, often outweigh it.", "The gradient at Pd, Pt1 and Pt2 is what is left of large parts that cancel. In our repeats of gradients over 0.3 × 10²¹ V/m² that passed our other checks, our DFT code's and VASP's sizes differed by over a quarter at 3 of 36 sites of Pd.", "At Rh1, Rh2 and Pd, a coarser mesh of k-points may change the gradient by up to a quarter, or by 0.04 × 10²¹ V/m² where it is small.", "We haven't compared a gradient at Pt1 and Pt2 with measurement, so the known error doesn't cover it.", "Where the asymmetry is near 1, Vzz's sign and axis say little.", "The remaining notes are on the crystal's structure and ground state.", "The magnetic order is undecided, since the lowest states are too close to rank with confidence. Only some starts reach its moments, and DFT often gives such a metal moments that the real one lacks, so this one's may not be real.", "We don't give the band gap with spin–orbit coupling, which is in doubt."]}, "run_times": {"this_property": ["Our DFT code, r²SCAN single point with electric field gradients (16 atoms, 864 k-points, spin-polarised): 5.7 min on 16 vCPUs (Intel Xeon).", "Our DFT code, r²SCAN single point with electric field gradients on a coarser k-mesh as a check (16 atoms, 420 k-points, spin-polarised): 3.5 min on 16 vCPUs (Intel Xeon).", "Our DFT code, r²SCAN single point (16 atoms, 432 k-points, spin-polarised): 1.8 min on 16 vCPUs (AMD EPYC).", "Together these used 2.9 vCPU-hours."]}}